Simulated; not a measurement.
{"formula": "PtCu4Au", "space_group": "Immm", "property": "optical response and colour of a metal", "method": {"name": "r²SCAN", "program": "dft", "known_error": "In our tests on 21 metals, its reflectance near 633 nm missed the measured one by 4 percentage points in the median, but by 19 to 28 in copper, TiN and AuAl₂, and in an earlier test by 38 in VN."}, "notes": ["The spectrum is that of independent particles, without local fields or spin–orbit coupling. The free electrons' damping isn't calculated, but taken as 0.1 eV. The transitions between bands are smeared by 0.1 eV, and their lifetimes, which would smooth peaks and dips, are left out.", "A reflectance is a flat surface's at normal incidence, and the colour is that of its mirror reflection in daylight. They and ε are means over polarisations. The film is free-standing and has that mean ε, and the sunlight is AM1.5G. The sphere is far smaller than the wavelength, and a value for a range is a mean over photon energy.", "r²SCAN puts the filled d bands of Cu too high, so any transitions from them begin too low, in a true metal by some tenths of an eV.", "The lowest plasmon is taken as the first energy at which ε₁ rises through zero with an ε₂ under 2, or under 5 if that zero is sharp. The strongest peak of energy loss can lie far higher. Over 8 eV ε₁ often grazes zero, so the plasmon can be many eV wide, and another zero could have counted. Its energy hasn't been tested against measurement."], "structure": {"cell": {"a": 4.14, "b": 5.371, "c": 7.169}, "sites": [["Pt", "2a", 0, 0, 0], ["Cu", "8l", 0, 0.2576, 0.3334], ["Au", "2d", 0.5, 0, 0.5]], "relaxed_in": "r²SCAN", "starting_structure": "a calculated one from the Alexandria database"}, "values": {"unscreened_plasma_energy_of_free_electrons_eV": 6.13, "least_unscreened_plasma_energy_over_polarisations_eV": 5.81, "polarisation_of_plasmon_and_onset": "along b", "lowest_plasmon_eV": 13.37, "interband_onset_eV": null, "reflectance_percent": {"450 nm": 61, "550 nm": 64, "633 nm": 65, "650 nm": 65}, "permittivity_at_633_nm": {"ε1": -9.5, "ε2": 23}, "interband_ε2": {"0.5 eV": 14, "0.75 eV": 24, "1 eV": 23, "1.25 eV": 25, "1.5 eV": 29, "2 eV": 22, "3 eV": 9.7, "5 eV": 4.5}, "plasmonic_quality_−ε1/ε2_at_633_nm": 0.41, "colour_CIELAB": {"L*": 84, "a*": -1, "b*": 3, "C*": 3}, "sunlight_absorbed_by_an_opaque_piece_percent": 34, "daylight_through_a_10_nm_film_percent": 22, "width_of_hyperbolic_range_eV": 0.0, "absorption_of_a_small_sphere_in_water_um2_per_um3": {"400 to 700 nm": 17, "700 to 1350 nm": 4.9}, "mean_interband_ε2_from_800_to_2500_nm": 23}, "ground_state": {"method": "r²SCAN", "program": "dft", "energy_above_hull_meV_per_atom": 75, "magnetic_order": "none"}, "notes_on_the_results": {"notes": ["The free electrons' plasma energy is 6.13 eV (5.9 along a, 6.7 along b and 5.8 along c). The plasmon is given for light polarised along b, where the crystal conducts best. That polarisation's ε₁ first rises through zero at 1.34 eV, but with an ε₂ of 26 that is too damped to count as a plasmon. The lowest zero that is sharp, or has little loss, is the plasmon at 13.37 eV.", "Up to 8 eV, the mean ε₂ of the transitions between bands has a local peak of 30 at 1.6 eV. For light polarised along b, the ε₂ of the transitions between bands is already over 1 at 0.3 eV, the lowest energy that is looked at, so no onset is given. A clear window, in which it stays under 1 just above the plasmon, is looked for only where the plasmon lies under 5 eV.", "At 633 nm, depending on the polarisation, it reflects 63% along a, 65% along b and 66% along c, a contrast of 4 points by the unrounded values.", "The absorption of a small sphere of it in water has no strong, clear peak between 0.5 and 5 eV, but rises to 76 μm² per μm³ by 5 eV. The sphere's plasmon needs ε₁ near −3.5 and a small ε₂.", "From 4.83 eV to 5.36 eV, ε₁ is negative for one polarisation and positive for another, and that is the widest of several such stretches. But to count as hyperbolic it has to be larger in size than ε₂ in both, and no such range is 0.05 eV wide. Within that stretch it comes nearest at 5.08 eV, where ε is −0.21 + 4.2i along a, 0.53 + 5.1i along b and −0.46 + 4.4i along c."]}, "run_times": {"this_property": ["r²SCAN single point with independent-particle optics (6 atoms, 768 k-points, 384-point k-mesh for the optics, 89 bands, k·p interpolation between the k-points): 99 s on 4 vCPUs (Intel Xeon)."]}}